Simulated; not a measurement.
{"formula": "RbLiF2", "space_group": "C2/c", "property": "elastic stiffness", "method": {"name": "r²SCAN, from the stresses under strains of about 1% with the atoms relaxed, at 0 K", "program": "dft", "known_error": "In our tests of r²SCAN on semiconductors and insulators without moments, the bulk modulus was typically 6% from the measured one (167 crystals), and the shear modulus 4%, mostly too high (57)."}, "notes": ["The constants are the independent ones, in Voigt's notation, with x along a and y in the plane of a and b.", "The first three moduli are a polycrystal's, as Hill's means of Reuss's and Voigt's bounds, and they give the sound speeds and the Debye temperature. The hydrostatic bulk modulus is a single crystal's, in the limit of zero pressure. The minimum conductivity is Cahill's estimate of what vibrations alone would carry in the same solid fully disordered, at high temperature, and isn't the crystal's.", "An elastically stable crystal can still have unstable vibrations.", "The remaining notes are on the crystal's structure and ground state.", "The gap of a halide in r²SCAN is typically 25 to 35% too narrow, by our tests."], "values": {"bulk_modulus_GPa": 35.5, "shear_modulus_GPa": 16.2, "young_modulus_GPa": 42.1, "poisson_ratio": 0.3, "elastically_stable": true, "elastic_constants_GPa": {"C11": 71.5, "C12": 18.4, "C13": 24.4, "C22": 55.8, "C23": 21.1, "C33": 67.1, "C44": 13.4, "C55": 18.7, "C66": 9.8, "C15": -5.5, "C25": 2.5, "C35": -2.7, "C46": 0.4}, "density_g_per_cm3": 3.48, "hydrostatic_bulk_modulus_GPa": 35.1, "bulk_modulus_bounds_GPa": [35.1, 35.8], "shear_modulus_bounds_GPa": [15.3, 17.1], "universal_anisotropy_index": 0.62, "bulk_over_shear_modulus": 2.19, "young_moduli_along_x_y_z_GPa": [58.8, 46.4, 54.3], "linear_compressibilities_along_x_y_z_per_TPa": [8.25, 12.0, 8.21], "longitudinal_sound_speed_km_per_s": 4.05, "transverse_sound_speed_km_per_s": 2.16, "mean_sound_speed_km_per_s": 2.41, "debye_temperature_K": 287, "minimum_lattice_thermal_conductivity_W_per_m_K": 0.75}, "structure": {"cell": {"a": 5.784, "b": 11.101, "c": 7.797, "beta": 96.1}, "sites": [["Rb", "8f", 0.2322, 0.0909, 0.4319], ["Li", "8f", 0.2429, 0.1982, 0.8608], ["F", "4e", 0, 0.3139, 0.25], ["F", "4e", 0, 0.8862, 0.25], ["F", "8f", 0.2096, 0.3607, 0.9159]], "relaxed_in": "r²SCAN", "starting_structure": "a calculated one from the Materials Project"}, "ground_state": {"method": "r²SCAN", "program": "dft", "energy_above_hull_meV_per_atom": 4, "magnetic_order": "none"}, "run_times": {"this_property": ["r²SCAN relaxation in a fixed cell for the elastic constants, 9 runs (16 atoms, 81 k-points): from 9 s (1 step) to 15 s (4 steps) on 16 vCPUs (AMD EPYC), summing to 1.9 min."]}}